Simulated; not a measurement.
{"formula": "HfAu3", "space_group": "Pmmn", "property": "relaxed structure and ground state", "method": {"name": "optB86b-vdW", "program": "VASP 6.6.1", "in_general": "The crystal is relaxed with density functional theory in VASP, a plane-wave PAW code, using optB86b-vdW, a nonlocal van der Waals functional, with spin. DFT starts from a learned potential's guess (PET-MAD or PET-OMat) where that lies near the starting structure, and from the starting structure too where the guess goes far. A few collinear magnetic orders are tried wherever a moment survives, and the relaxation keeps the starting symmetry unless such an order lowers it. All this is at 0 K, for perfectly ordered crystals, without zero-point energy, spin–orbit coupling or a Hubbard U. VASP gives the energies, forces and stresses, and our own optimiser moves the atoms and the cell, with the stress corrected for the finite cutoff."}, "structure": {"origin_choice": 2, "cell": {"a": 4.813, "b": 6.056, "c": 4.913}, "sites": [["Hf", "2a", 0.25, 0.25, 0.1625], ["Au", "2b", 0.25, 0.75, 0.1574], ["Au", "4e", 0.25, 0.5012, 0.6655]], "relaxed_in": "optB86b-vdW", "starting_structure": "a calculated one from the Materials Project", "before_relaxation": {"space_group": "Pmmn", "origin_choice": 2, "cell": {"a": 4.835, "b": 6.029, "c": 4.912}, "sites": [["Hf", "2a", 0.25, 0.25, 0.1597], ["Au", "2b", 0.25, 0.75, 0.1541], ["Au", "4e", 0.25, 0.5019, 0.6632]]}}, "values": {"volume_Å3_per_atom": 17.9, "density_g_per_cm3": 17.84, "formation_energy_eV_per_atom": -0.514, "band_gap_eV": 0.0, "magnetic_order": "none"}, "notes_on_the_results": {"notes": ["Relaxed HfAu₃: space group Pmmn, 8 atoms in the primitive cell, 17.90 Å³ per atom, 17.84 g/cm³", "Neighbours: Hf has 12 Au at 2.87 to 3.03 Å [anticuboctahedron]. Au1 has 8 Au (2 at 2.85, 2 at 2.92 and 4 at 2.98 Å) and 4 Hf (2 at 2.87 and 2 at 3.03 Å) [anticuboctahedron]. Au2 has 8 Au at 2.85 to 3.04 Å and 4 Hf (1 at 2.88, 1 at 2.90 and 2 at 2.96 Å) [anticuboctahedron].", "Formation energy: −0.514 eV per atom, from hcp Hf (space group P6_3/mmc) and fcc Au (space group Fm-3m).", "Magnetism: no moments. No lower state came from starting with parallel spins.", "Band gap (optB86b-vdW): none, so it is a metal. The density of states at the Fermi level, averaged over about 0.1 eV, is 0.43 per eV per atom."]}, "run_times": {"this_calculation": ["VASP, optB86b-vdW single point, 4 runs (8 atoms): from 54 s (36 k-points, spin-polarised, light settings) to 3.3 min (336 k-points) on 16 vCPUs, summing to 7.7 min.", "The learned potential PET-OMat, finite-difference Hessian to precondition DFT's relaxation, 2 runs (8 atoms): 9 to 12 s each on 4 vCPUs (AMD EPYC).", "VASP, optB86b-vdW relaxation, 2 runs (8 atoms): 4.2 min (336 k-points, 3 steps) and 5.1 min (150 k-points, 5 steps) on 16 vCPUs.", "VASP, optB86b-vdW single point with band energies (8 atoms, 300 k-points, bands at 170 k-points): 2.7 min on 16 vCPUs (AMD EPYC).", "Together these used 5.3 vCPU-hours."]}}